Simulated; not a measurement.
{"formula": "GaAs", "space_group": "P6_3mc", "property": "point defect", "of": {"defect": "As on Ga's site"}, "method": {"name": "DD-RSH-CAM supercell at one k-point, with the atoms held where r²SCAN left them after a search in PBEsol, and corrected for its size", "program": "VASP 6.6.1, with our DFT code for the band gap and the permittivities, and pydefect 0.10.1 for the correction", "known_error": "This sort of defect wasn't checked systematically, but donors' levels deeper than 0.1 eV were 0.4 eV from measured ones on average, and anion vacancies' 0.2 eV."}, "notes": ["Charges from +2 to 0 were calculated, in a supercell of 48 atoms whose images lie 10.4 Å apart. There, at one mean-value k-point, away from Γ, VASP relaxed ten defect structures with PBEsol, and then, with r²SCAN, the best at each charge that the defect held. A relaxation stops, often at its first step in the second functional, once it is predicted to gain under 4 meV more in the first or 8 meV in the second, and that gain is counted. One that runs out of steps may have up to 50 meV left. The size correction (after Kumagai and Oba) uses a static permittivity of 12.7 to 13.4 by axis.", "Only the nearest neighbours are listed, so longer bonds may be left out."], "caution": "Some of these results are doubtful; see the notes after them.", "structure": {"cell": {"a": 3.994, "c": 6.587}, "sites": [["Ga", "2b", "1/3", "2/3", 0], ["As", "2b", "1/3", "2/3", 0.3739]], "relaxed_in": "r²SCAN", "starting_structure": "a calculated one from the Open Quantum Materials Database"}, "values": {"host_band_gap_eV": 1.52, "stable_charges": [2, 1, 0], "further_charges_may_be_stable": true, "transition_levels": [{"charges": "+2/+1", "above_valence_band_eV": 0.42, "below_conduction_band_eV": 1.11}, {"charges": "+1/0", "above_valence_band_eV": 0.78, "below_conduction_band_eV": 0.75}]}, "ground_state": {"method": "r²SCAN", "program": "our DFT code", "energy_above_hull_meV_per_atom": 11, "magnetic_order": "none"}, "notes_on_the_results": {"notes": ["VASP then ran DD-RSH-CAM on three of the defect's structures and on the perfect cell, with the atoms held. Those are the states that were stable in r²SCAN or might become so, and the hybrid hasn't tested any other charge. The valence-band top is the perfect cell's highest level, moved by r²SCAN's step from its k-point to the true top, and the gap of 1.5 eV is DD-RSH-CAM's by our DFT code. DD-RSH-CAM's share of exact exchange falls from 100% at short range to 9% at long range, which is the inverse of the crystal's electronic permittivity, and is half way between at 0.4 Å.", "As the Fermi level rises through the gap, the defect's charge goes from +2 to +1, then 0. (+2/+1) lies 0.42 eV above the valence-band top and 1.11 eV below the conduction-band bottom. (+1/0) lies 0.78 eV above the valence-band top and 0.75 eV below the conduction-band bottom. No negative state was found to be stable in the gap.", "Counting from the valence-band top, the study from r²SCAN's energies, in HSE06's gap of 1.3 eV, has (+2/+1) at 0.19 eV; (+1/0) at 0.60 eV. That puts (+2/+1) 1.15 eV and (+1/0) 0.75 eV below HSE06's conduction-band bottom.", "At a charge of +2, it has 4 As at 2.46 to 2.49 Å, where Ga had 4 As at 2.45 Å. At a charge of +1, with one unpaired electron and 80% of the atoms' spin on five As, it has 4 As at 2.52 to 2.56 Å, where Ga had 4 As at 2.45 Å. At a charge of 0, it has 4 As at 2.57 to 2.61 Å, where Ga had 4 As at 2.45 Å.", "No run was made at a negative charge, since the search stops where PBEsol shows no level of the defect's own for more electrons, so such a state isn't ruled out.", "The remaining notes are on the crystal's structure and ground state.", "The crystal lies 11 meV per atom above another structure of this formula, a measured one (COD 9008845) in space group F-43m.", "At its size, the gap in r²SCAN is typically 20 to 40% too narrow, by our tests, and can be under half the real one."]}, "run_times": {"this_property": ["Our DFT code, r²SCAN DFPT permittivity and Born charges with their ground state (4 atoms, 320 k-points, 1,152-point k-mesh for the density and further k-points of its own for the field's response): 5 s on one H100 GPU.", "Our DFT code, RPA@r²SCAN dielectric matrix at one q-point with its ground state (4 atoms, 2×2×2 k-mesh, 817 empty bands, 150 eV screening cutoff): 11 s on 4 vCPUs (AMD EPYC).", "Our DFT code, DD-RSH-CAM single point (4 atoms, 196 k-points): 19 s on 16 vCPUs (AMD EPYC).", "Our DFT code, DD-RSH-CAM's screened stand-in single point with band energies (4 atoms, 196 k-points, bands at 1 k-point): 30 s on 16 vCPUs (AMD EPYC).", "Our DFT code, r²SCAN single point (4 atoms, 144 k-points): 5 s on 4 vCPUs (AMD EPYC).", "Our DFT code, HSE06 single point with band energies (4 atoms, 196 k-points, bands at 1 k-point): 20 s on 16 vCPUs (AMD EPYC).", "Our DFT code, r²SCAN single point with band energies (4 atoms, 320 k-points, bands at 4 k-points): 7 s on 4 vCPUs (AMD EPYC).", "Our DFT code, r²SCAN DFPT Γ-point phonons, permittivity and Born charges with their ground state (4 atoms, 320 k-points, 1,152-point k-mesh for the density and further k-points of its own for the field's response): 88 s on 4 vCPUs (AMD EPYC).", "pydefect, finite-size charge corrections, 9 runs: 2 to 3 s each on 4 vCPUs (Intel Xeon), summing to 21 s.", "Its runs, timed or not, include those on the perfect crystal, and the semilocal search for the defect's structures."]}}